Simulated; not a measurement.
{"formula": "Co6AlGe", "space_group": "P4/mmm", "property": "orbital make-up of the electronic states", "method": {"name": "r²SCAN, with Löwdin's projections of the states", "program": "our DFT code", "known_error": "In our tests on 61 crystals, our DFT code and VASP agreed within 0.05 eV on a centre and 1 point on a share nine times in ten, but another choice of orbitals often changes a share by 10 to 60% of itself, and typically moves a centre by 0.1 eV, or by 0.3 for an early metal's d and 0.7 for a metal's p."}, "notes": ["Our DFT code projects the states on free atoms' orbitals, made orthogonal by Löwdin's method, and our own script averages over energy, so counts and shares are approximate.", "A shell's centre is the mean energy of the middle 80% of its filled states, over all its element's atoms, and its marks are the means around their 10% and 90% points. Its count includes its share of the bonds, so a formally empty shell has one too.", "Energies are from the Fermi level, and states are counted down to −12 eV, or −17 for Al 3p, Ge 4s and Ge 4p. A shell may have gaps between its marks, so its centre is a mean and needn't be a level. Weight in a distant band can pull a mark far out, and the centre too.", "Densities of states are of both spins, and are converged to about 5%, except beside narrow peaks and in dips. Those at the Fermi level are averaged over about 0.1 eV, so beside a steep edge they take in its tail.", "The rest of the states lies in shells that aren't named, such as most elements' outer s, or in no orbital, as between the atoms. Most metals' empty p shells aren't projected on, so their neighbours' counts and shares take in part of that weight.", "The remaining notes are on the crystal's structure and ground state.", "r²SCAN puts the magnetic metals Cr, Fe and Co too low in energy beside many of their compounds, so one that has been made can seem unstable, most of all where that element is among its competing phases.", "r²SCAN can give a metal moments that are too large, or that the real one lacks, and can choose the wrong order."], "values": {"filled_shells": {"Co 3d": {"electrons_per_atom": 7.8, "centre_eV": -2.69, "lower_mark_eV": -4.8, "upper_mark_eV": -0.9}, "Al 3p": {"electrons_per_atom": 2.7, "centre_eV": -4.15, "lower_mark_eV": -7.0, "upper_mark_eV": -1.3}, "Ge 4s": {"electrons_per_atom": 1.4, "centre_eV": -10.16, "lower_mark_eV": -11.7, "upper_mark_eV": -4.5}, "Ge 4p": {"electrons_per_atom": 3.3, "centre_eV": -4.85, "lower_mark_eV": -7.2, "upper_mark_eV": -1.5}}, "states_at_the_fermi_level_per_eV_per_atom": 0.39, "mean_states_per_eV_per_atom_in_ranges_from_the_fermi_level": {"−1.5 to 0 eV": 0.9, "−0.3 to 0 eV": 0.54, "0 to 0.3 eV": 0.38, "0 to 1.5 eV": 0.78}, "shares_at_the_fermi_level_percent": {"Co 3d": 75, "Al 3p": 7, "Ge 4p": 7, "Ge 4s": 2, "the rest": 10}, "states_at_the_fermi_level_per_eV_per_atom_of_its_element": {"Co 3d": 0.39, "Al 3p": 0.22, "Ge 4s": 0.05, "Ge 4p": 0.21}}, "structure": {"cell": {"a": 3.998, "c": 5.657}, "sites": [["Co", "1a", 0, 0, 0], ["Co", "1d", 0.5, 0.5, 0.5], ["Co", "4i", 0, 0.5, 0.247], ["Al", "1b", 0, 0, 0.5], ["Ge", "1c", 0.5, 0.5, 0]], "relaxed_in": "r²SCAN", "starting_structure": "a calculated one from the Open Quantum Materials Database"}, "ground_state": {"method": "r²SCAN", "program": "our DFT code", "energy_above_hull_meV_per_atom": 27, "magnetic_order": "ferromagnetic"}, "notes_on_the_results": {"notes": ["Within 1.5 eV of the Fermi level the density of states, per eV and atom and averaged over about 0.1 eV, is highest (1.40) at +0.70 eV. It stays above half of that from +0.33 to +0.97 eV. Within 1.5 eV of the Fermi level it is lowest (0.34) at +1.45 eV."]}, "run_times": {"this_property": ["Our DFT code, r²SCAN single point with density of states (8 atoms, 567 k-points, 3,468-point k-mesh for the density of states, spin-polarised): 33 s on 16 vCPUs (AMD EPYC)."]}}